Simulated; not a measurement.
{"formula": "Ga2TeS4", "space_group": "I4/m", "property": "doping limits", "method": {"name": "r²SCAN+rVV10 supercells of the charged native defects, at one k-point, corrected for their size, and set against HSE06's band edges", "program": "VASP 6.6.1, with our DFT code for the band edges and the permittivity, and pydefect 0.10.1 for the correction", "known_error": "Where two crystals' limits differed by 0.75 eV or more, the one with the lower value had reached the higher measured carrier density in 26 of 26 p-type pairs, mostly against three oxides, and 36 of 47 n-type ones, and in wide gaps the limits can be too hopeful by 0.7 eV or more."}, "notes": ["The limits are from vacancies of Ga, Te and S; the vacancy of a whole TeS₄ group; interstitial Ga, Te and S; the antisites Ga on Te, Ga on S, Te on Ga, Te on S, S on Ga and S on Te. Net charges are in brackets, with any spin. The elements' usual charges are no guide here, so each is taken with its electrons paired at growing charges of both signs, up to one that is too great for it, and beyond 4 only as far as its ions' full charges lead. Unpaired electrons are tried where one of those states has a level for them. A listed state needn't be the defect's stable one anywhere in the gap, and at a high charge may include carriers that the host traps beside it. A defect that rebuilds its bonds in a way that wasn't calculated may cost less, which would make a limit too hopeful. No group was calculated as an interstitial. The supercell has 56 atoms, and its images lie 11.9 Å apart. There, at one mean-value k-point, away from Γ, VASP relaxed 175 defect structures with PBEsol, and then, with r²SCAN+rVV10, each defect's best at each charge that it held. A relaxation stops, often at its first step in the second functional, once it is predicted to gain under 4 meV more in the first or 8 meV in the second, and that gain is counted. One that runs out of steps may have up to 50 meV left. The size correction (after Kumagai and Oba) uses a static permittivity of 8 to 21 by axis.", "A limit is the Fermi level at which the first of these native defects costs nothing, and says nothing of whether a dopant dissolves or is shallow.", "The remaining notes are on the crystal's structure and ground state.", "The gap in r²SCAN+rVV10 is typically 20 to 30% too narrow, by our tests."], "structure": {"cell": {"a": 7.246, "c": 6.138}, "sites": [["Ga", "4d", 0, 0.5, 0.25], ["Te", "2a", 0, 0, 0], ["S", "8h", 0.1662, 0.333, 0]], "relaxed_in": "r²SCAN+rVV10", "starting_structure": "a calculated one from the Alexandria database"}, "values": {"host_band_gap_eV": 2.59, "p_type_limit_above_valence_band_eV": 0.38, "n_type_limit_below_conduction_band_eV": 1.32, "growth_for_these_limits": "the only one that competing phases leave"}, "ground_state": {"method": "r²SCAN+rVV10", "program": "our DFT code", "energy_above_hull_meV_per_atom": 8, "magnetic_order": "none"}, "notes_on_the_results": {"notes": ["Aligned by the mean electrostatic potential, HSE06's valence-band top lies 0.35 eV below r²SCAN+rVV10's, and its conduction-band bottom 0.20 eV above r²SCAN+rVV10's, whose gap is 2.03 eV with the supercell's settings. These values leave out spin–orbit coupling, which hardly changes the ground state's gap. The chemical potentials are bounded by the crystal's competing phases, calculated in our DFT code with r²SCAN+rVV10 at 0 K. Any lower form of its own formula is ignored. These energies put the crystal 8 meV per atom above its competing phases of other formulas, which is within the functional's error, so it is taken as level with them, which narrows the chemical potentials' range or fixes them.", "p-type limit: 0.38 eV, counted from the valence-band top into the gap. With the Fermi level there, interstitial Ga (3+) costs nothing. This is with chemical potentials, counted from the elements at 0 K, of −2.04 eV for Ga, 0.00 eV for Te and 0.00 eV for S, in equilibrium with elemental S, elemental Te and solid Ga₂S₃ from the Materials Project.", "In that growth, with the Fermi level at the valence-band top, the formation energies, in the order in which the donors would pin it, are −1.13 eV for interstitial Ga (3+), −1.22 eV for interstitial Te (4+), −0.46 eV for interstitial Te (3+, spin 1/2), 0.15 eV for interstitial Te (2+), 0.38 eV for interstitial S (4+), 0.24 eV for interstitial Ga (2+, spin 1/2), 0.44 eV for Te on Ga (3+), 0.45 eV for interstitial S (3+, spin 1/2), 0.48 eV for Te on Ga (2+, spin 1/2), 0.49 eV for interstitial S (2+), 1.47 eV for Ga on S (5+), 2.10 eV for Ga on S (4+, spin 1/2), 1.08 eV for S on Ga (2+, spin 1/2), 1.28 eV for the S vacancy (2+), 0.69 eV for Te on S (+, spin 1/2), 0.70 eV for Te on Ga (+), 2.29 eV for Ga on S (3+), 1.53 eV for Te on S (2+), 2.54 eV for S on Ga (3+), 1.11 eV for interstitial S (+, spin 1/2), 1.13 eV for Ga on Te (+), 3.49 eV for the Ga vacancy (3+), 1.41 eV for interstitial Ga (+), 2.86 eV for the Ga vacancy (2+, spin 1/2), 1.46 eV for S on Ga (+), 1.48 eV for interstitial Te (+, spin 1/2), 3.07 eV for Ga on S (2+, spin 1/2), 7.15 eV for the TeS₄ vacancy (4+), 3.75 eV for the Te vacancy (2+), 2.05 eV for the Ga vacancy (+, spin 1), 2.42 eV for the S vacancy (+, spin 1/2), 7.85 eV for the TeS₄ vacancy (3+, spin 1/2), 3.95 eV for Ga on S (+), 8.13 eV for the TeS₄ vacancy (2+) and 9.33 eV for the TeS₄ vacancy (+, spin 1/2). Where a defect costs more at a greater charge, by these energies it never takes that charge with the Fermi level in the gap. Interstitial Ga (3+) has 4 S at 2.54 Å and 2 Te at 3.05 Å.", "n-type limit: 1.32 eV, counted from the conduction-band bottom into the gap. With the Fermi level there, the Ga vacancy (3−) costs nothing. This is in the same growth.", "In that growth, with the Fermi level at the conduction-band bottom, the formation energies, in the order in which the acceptors would pin it, are −3.96 eV for the Ga vacancy (3−), −2.16 eV for the Ga vacancy (2−, spin 1/2), −2.14 eV for the Te vacancy (2−), −1.49 eV for S on Ga (2−, spin 1/2), −2.21 eV for S on Ga (3−), −1.99 eV for Te on Ga (3−), −2.76 eV for S on Ga (5−), −2.08 eV for S on Ga (4−, spin 1/2), −1.03 eV for S on Te (2−), −0.91 eV for Te on Ga (2−, spin 1/2), −0.08 eV for the Ga vacancy (−, spin 1), 0.02 eV for S on Te (−, spin 1/2), 0.04 eV for interstitial S (2−), 0.09 eV for interstitial S (4−), 0.15 eV for interstitial S (3−, spin 1/2), 0.67 eV for interstitial Te (4−), 0.18 eV for S on Ga (−), 0.73 eV for the S vacancy (4−), 0.82 eV for the S vacancy (3−, spin 1/2), 0.28 eV for the Te vacancy (−, spin 1/2), 0.89 eV for interstitial Te (3−, spin 1/2), 0.37 eV for Te on Ga (−), 0.76 eV for the S vacancy (2−), 0.48 eV for Ga on Te (−), 1.94 eV for Ga on S (3−), 1.35 eV for interstitial Te (2−), 0.84 eV for interstitial S (−, spin 1/2), 2.95 eV for Ga on S (2−, spin 1/2), 7.66 eV for the TeS₄ vacancy (5−, spin 1/2), 1.53 eV for the S vacancy (−, spin 1/2), 7.38 eV for the TeS₄ vacancy (4−), 2.07 eV for Ga on S (−), 2.10 eV for interstitial Te (−, spin 1/2), 7.49 eV for the TeS₄ vacancy (3−, spin 1/2), 2.93 eV for interstitial Ga (−), 7.52 eV for the TeS₄ vacancy (2−) and 9.89 eV for the TeS₄ vacancy (−, spin 1/2). Where a defect costs more at a greater charge, by these energies it never takes that charge with the Fermi level in the gap. Around the Ga vacancy (3−), its 4 nearest S (at first 2.30 Å away) move about 0.1 Å outwards.", "HSE06 often falls short in a gap this wide. DD-RSH-CAM, a hybrid whose exact exchange follows the crystal's screening in r²SCAN, puts the band edges 2.8 eV apart, by our DFT code and without spin–orbit coupling. With its edges in place of HSE06's, the same defects would give a p-type limit of 0.41 eV and an n-type limit of 1.48 eV. In our tests on four oxides and nitrides, published n-type limits lay within about 0.2 eV of DD-RSH-CAM's, and three p-type ones between the two hybrids'.", "The Te vacancy (4+), the Te vacancy (+), the Te vacancy (3+), the S vacancy (4+), the S vacancy (3+), interstitial Te (6+), interstitial Te (5+), Ga on Te (3+), Ga on Te (2+), Te on S (4+), Te on S (3+), S on Te (2+) and S on Te (+) are left out, since each doesn't hold that charge here, and takes electrons from the valence band or from distant atoms. The Te vacancy (4−), the Te vacancy (3−), interstitial Ga (3−), interstitial Ga (2−), Ga on Te (3−), Ga on Te (2−), Te on S (2−), Te on S (−), S on Te (4−) and S on Te (3−) are left out, since each doesn't hold that charge here, and gives electrons to the conduction band or to distant atoms. Whether a defect holds a charge was tested only in PBEsol or r²SCAN, so a state that is left out might be held with the Fermi level between r²SCAN's band edge and HSE06's. A hole or an electron in a wide orbital that is made of a band's own states is taken to move with that band's edge from r²SCAN to HSE06. The formation energies above include that change, which is 0.70 eV for the Ga vacancy (3+), 0.70 eV for the Ga vacancy (2+, spin 1/2), 1.40 eV for the Te vacancy (2+), 0.70 eV for Te on S (2+), 0.70 eV for S on Ga (3+), 0.35 eV for the Te vacancy (−, spin 1/2) and 0.35 eV for the TeS₄ vacancy (−, spin 1/2)."]}, "run_times": {"this_property": ["Our DFT code, r²SCAN single point, 2 runs (7 atoms): 8 s (4×4×4 k-mesh) and 10 s (256 k-points) on 4 vCPUs (AMD EPYC).", "Our DFT code, r²SCAN single point with band energies, 4 runs (7 atoms, 4×4×4 k-mesh): from 7 s (bands at 36 k-points) to 12 s (bands at 79 k-points) on 4 vCPUs (AMD EPYC), summing to 35 s.", "Our DFT code, HSE06 single point with band energies (7 atoms, 4×4×4 k-mesh, bands at 4 k-points): 46 s on 16 vCPUs (AMD EPYC).", "Our DFT code, r²SCAN single point with band energies (7 atoms, 108 k-points, bands at 4 k-points): 7 s on 4 vCPUs (AMD EPYC).", "Our DFT code, r²SCAN DFPT Γ-point phonons, permittivity and Born charges with their ground state (7 atoms, 96 k-points, further k-points of its own for the field's response): 15 s on 16 vCPUs (AMD EPYC).", "pydefect, finite-size charge corrections, 249 runs: 1 to 4 s each on 4 vCPUs, summing to 9.2 min.", "Our DFT code, r²SCAN DFPT permittivity and Born charges with their ground state (7 atoms, 96 k-points, further k-points of its own for the field's response): 12 s on 16 vCPUs (AMD EPYC).", "Our DFT code, RPA@r²SCAN dielectric matrix at one q-point with its ground state (7 atoms, 4 k-points, 672 empty bands, 150 eV screening cutoff): 7 s on 16 vCPUs (AMD EPYC).", "Our DFT code, DD-RSH-CAM single point (7 atoms, 4×4×4 k-mesh): 18 s on 16 vCPUs (Intel Xeon).", "Our DFT code, DD-RSH-CAM's screened stand-in single point with band energies (7 atoms, 4×4×4 k-mesh, bands at 4 k-points): 77 s on 16 vCPUs (Intel Xeon).", "Its runs, timed or not, include those on the perfect crystal, and any on an element, but not those behind its hull of competing phases."]}}